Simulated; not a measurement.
{"formula": "HfZrIr2", "space_group": "Cmcm", "property": "Mössbauer parameters", "of": {"nucleus": "193Ir"}, "method": {"name": "r²SCAN", "program": "dft", "known_error": "These runs use's own PAW data, which differ from the ground state's."}, "notes": ["Spin–orbit coupling is left out, which can move the gradients at and beside Hf and Ir. In our tests it moved some heavy elements' by next to nothing, and Bi's in Bi₂Se₃ by over half.", "Where the asymmetry is near 1, the signs and Vzz's axis say little."], "structure": {"cell": {"a": 3.389, "b": 19.729, "c": 4.328}, "sites": [["Hf", "4c", 0, 0.1957, 0.25], ["Zr", "4c", 0, 0.9384, 0.25], ["Ir", "4c", 0, 0.3316, 0.25], ["Ir", "4c", 0, 0.5568, 0.25]], "relaxed_in": "r²SCAN", "starting_structure": "a calculated one from the Open Quantum Materials Database"}, "values": {"sites": {"Ir1": {"isomer_shift_mm_per_s": 2.2, "quadrupole_splitting_mm_per_s": 3.59, "Vzz_1e21_V_per_m2": 23.0, "asymmetry": 0.29, "Vzz_axis": "along a"}, "Ir2": {"isomer_shift_mm_per_s": 1.19, "quadrupole_splitting_mm_per_s": 3.05, "Vzz_1e21_V_per_m2": 17.6, "asymmetry": 0.88, "Vzz_axis": "along a"}}, "mean_isomer_shift_mm_per_s": 1.7}, "ground_state": {"method": "r²SCAN", "program": "dft", "energy_above_hull_meV_per_atom": 49, "magnetic_order": "none"}, "notes_on_the_results": {"notes": ["The parameters are for atoms at rest. Velocities are for the γ ray of 73 keV. The splitting has the sign of eQVzz, for the ground level's tabulated quadrupole moment Q of +751 mb (Stone, IAEA, INDC(NDS)-0833, 2021). A site's number counts its element's sites in the structure's order.", "By Löwdin's projections in the DFT code, Ir1's d orbitals hold 8.02 electrons, and dxy + dx²−y² − (dxz + dyz)/2 − dz² is −0.04, with z along the axis of Vzz; Ir2's d orbitals hold 8.03 electrons, and dxy + dx²−y² − (dxz + dyz)/2 − dz² is −0.07, with z along the axis of Vzz. These counts move charge from anions to cations, so they compare only between sites with like neighbours, and to about 0.03 electron. A positive imbalance makes Vzz more positive, but uneven p orbitals, which aren't counted, often outweigh it.", "The isomer shift is against Ir metal, from the density at the nucleus by a straight line that is fitted to the measured shifts of 7 sites. So few sites make the known error itself unsure, and five of them are complex ions, which we calculated in salts of our own choice.", "The remaining notes are on the crystal's structure and ground state.", "The crystal lies 49 meV per atom above another structure of this formula, one from OQMD in space group Cmcm too but with its atoms arranged differently."]}, "run_times": {"this_property": ["r²SCAN single point with electric field gradients (8 atoms, 2,750 k-points): 2.4 min on 4 vCPUs (Intel Xeon).", "r²SCAN single point with electric field gradients on a coarser k-mesh as a check (8 atoms, 1,280 k-points): 80 s on 4 vCPUs (Intel Xeon).", "r²SCAN single point (8 atoms, 640 k-points): 59 s on 4 vCPUs (Intel Xeon).", "Together these used 19 vCPU-minutes."]}}